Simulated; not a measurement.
{"formula": "Ba2SrGe6", "space_group": "Immm", "property": "band gap", "method": {"name": "HSE06, without phonons or spin–orbit coupling", "program": "dft", "known_error": "In our tests HSE06 closed several narrow gaps, of up to 0.3 eV, and an optical one of 0.75 eV. A zero can also be false where the real crystal has a lower symmetry."}, "structure": {"cell": {"a": 4.767, "b": 7.06, "c": 16.356}, "sites": [["Ba", "4i", 0, 0, 0.3246], ["Sr", "2b", 0, 0.5, 0.5], ["Ge", "4g", 0, 0.3274, 0], ["Ge", "8l", 0, 0.1734, 0.1325]], "relaxed_in": "r²SCAN", "starting_structure": "a calculated one from the Alexandria database"}, "values": {"band_gap_eV": 0.0}, "ground_state": {"method": "r²SCAN", "program": "dft", "energy_above_hull_meV_per_atom": 85, "band_gap_eV": 0.0, "magnetic_order": "none"}, "run_times": {"this_property": ["HSE06 single point with band energies (9 atoms, 72 k-points, bands at 9 k-points): 18 s on 16 vCPUs (AMD EPYC)."]}}